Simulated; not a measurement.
{"formula": "CrTi4Se8", "space_group": "C2/m", "property": "orbital make-up of the electronic states", "method": {"name": "r²SCAN, with Löwdin's projections of the states", "program": "our DFT code", "known_error": "In our tests on 61 crystals, our DFT code and VASP agreed within 0.05 eV on a centre and 1 point on a share nine times in ten, but another choice of orbitals often changes a share by 10 to 60% of itself, and typically moves a centre by 0.1 eV, or by 0.3 for an early metal's d and 0.7 for a metal's p."}, "notes": ["Our DFT code projects the states on free atoms' orbitals, made orthogonal by Löwdin's method, and our own script averages over energy, so counts and shares are approximate.", "A shell's centre is the mean energy of the middle 80% of its filled states, over all its element's atoms, and its marks are the means around their 10% and 90% points. Its count includes its share of the bonds, so a formally empty shell has one too.", "Energies are from the Fermi level, and states are counted down to −17 eV. A shell may have gaps between its marks, so its centre is a mean and needn't be a level. Weight in a distant band can pull a mark far out, and the centre too.", "Densities of states are of both spins, and are converged to about 5%, except beside narrow peaks and in dips. Those at the Fermi level are averaged over about 0.1 eV, so beside a steep edge they take in its tail.", "The rest of the states lies in shells that aren't named, such as most elements' outer s, or in no orbital, as between the atoms. Most metals' empty p shells aren't projected on, so their neighbours' counts and shares take in part of that weight.", "These states are calculated without spin–orbit coupling, which would split Se 4p.", "The remaining notes are on the crystal's structure and ground state.", "Without a U, r²SCAN can turn an insulating sulfide or selenide with moments into a metal, as r²SCAN did GaV₄S₈ in our tests, though most such metals had no gap in HSE06 either.", "r²SCAN can give a metal moments that are too large, or that the real one lacks, and can choose the wrong order."], "values": {"filled_shells": {"Cr 3d": {"electrons_per_atom": 4.8, "centre_eV": -2.35, "lower_mark_eV": -4.9, "upper_mark_eV": -0.6}, "Ti 3d": {"electrons_per_atom": 2.7, "centre_eV": -2.92, "lower_mark_eV": null, "upper_mark_eV": -0.3}, "Se 4p": {"electrons_per_atom": 4.6, "centre_eV": -3.56, "lower_mark_eV": -5.4, "upper_mark_eV": -1.8}}, "states_at_the_fermi_level_per_eV_per_atom": 0.37, "mean_states_per_eV_per_atom_in_ranges_from_the_fermi_level": {"−1.5 to 0 eV": 0.32, "−0.3 to 0 eV": 0.55, "0 to 0.3 eV": 0.48, "0 to 1.5 eV": 0.99}, "shares_at_the_fermi_level_percent": {"Ti 3d": 71, "Se 4p": 14, "Cr 3d": 11, "the rest": 4}, "states_at_the_fermi_level_per_eV_per_atom_of_its_element": {"Cr 3d": 0.51, "Ti 3d": 0.86, "Se 4p": 0.083}}, "structure": {"cell": {"a": 12.306, "b": 7.182, "c": 8.668, "beta": 134.38}, "sites": [["Cr", "2a", 0, 0, 0], ["Ti", "4h", 0, 0.2624, 0.5], ["Ti", "4i", 0.2586, 0, 0.0067], ["Se", "4i", 0.0343, 0, 0.3303], ["Se", "4i", 0.4573, 0, 0.6679], ["Se", "8j", 0.2098, 0.2485, 0.1702]], "relaxed_in": "r²SCAN", "starting_structure": "a calculated one from the Open Quantum Materials Database"}, "ground_state": {"method": "r²SCAN", "program": "our DFT code", "energy_above_hull_meV_per_atom": 0, "magnetic_order": "antiferromagnetic"}, "notes_on_the_results": {"notes": ["Part of Ti 3d lies far down, among the s bands, which pull its lower mark down to −7.1 eV, so that isn't given as a value.", "Within 1.5 eV of the Fermi level the density of states, per eV and atom and averaged over about 0.1 eV, is highest (1.66) at +1.25 eV. Within 1.5 eV of the Fermi level it is lowest (0.035) at −0.60 eV."]}, "run_times": {"this_property": ["Our DFT code, r²SCAN single point with density of states (26 atoms, 108 k-points, 726-point k-mesh for the density of states, spin-polarised): 3.2 min on 16 vCPUs (AMD EPYC)."]}}